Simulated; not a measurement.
{"formula": "CuS3Br", "space_group": "Pmna", "property": "band gap", "method": {"name": "HSE06, without phonons or spin–orbit coupling, but for the values that name the coupling", "program": "dft", "known_error": "In our tests on 80 compounds of Cu or Ag, HSE06 missed the measured gap by 0.35 eV on average, and was usually too narrow."}, "notes": ["HSE06's band edges were sought on its k-mesh, at points where the ground state's bands lie at or near their edges, and where its own levels pointed to a narrower gap. So a place that symmetry doesn't fix is usually taken from those bands, and is only rough.", "Coordinates of k are in the reciprocal axes of the conventional cell.", "The remaining notes are on the crystal's structure and ground state.", "r²SCAN binds monovalent Cu in halides too weakly against divalent Cu and the metal, by 0.3 to 0.5 eV for each Cu atom in our tests against measurement. So it makes the real CuCl, CuBr and CuI unstable, and halides with less Cu too stable."], "structure": {"cell": {"a": 13.243, "b": 4.669, "c": 7.333}, "sites": [["Cu", "4g", 0.25, 0.3024, 0.25], ["S", "4h", 0, 0.3435, 0.2445], ["S", "8i", 0.1222, 0.43, 0.8602], ["Br", "4e", 0.3193, 0, 0]], "relaxed_in": "r²SCAN", "starting_structure": "a guess, made by putting other elements into another crystal's structure, and relaxing or resizing it with learned potentials"}, "values": {"band_gap_eV": 2.48, "gap_type": "indirect", "valence_top_at": "zone-boundary point k = (0, 0.5, 0)", "conduction_bottom_at": "zone-boundary point k = (0.5, 0, 0.5)", "least_direct_gap_eV": 2.71, "least_direct_gap_at": "near k = (0.3, 0.5, 0)", "band_gap_with_spin_orbit_eV": 2.47}, "ground_state": {"method": "r²SCAN", "program": "dft", "energy_above_hull_meV_per_atom": 42, "band_gap_eV": 1.52, "magnetic_order": "none"}, "notes_on_the_results": {"notes": ["The gap with spin–orbit coupling is HSE06's, less the 0.01 eV that the coupling takes from the gap in r²SCAN on this structure."]}, "run_times": {"this_property": ["HSE06 single point with band energies (20 atoms, 30 k-points, bands at 9 k-points): 16 s on 16 vCPUs (AMD EPYC).", "r²SCAN+SOC single point with band energies (20 atoms, 24 k-points, with a search for the band edges over many further k-points): 28 s on 16 vCPUs (Intel Xeon).", "Together these used 12 vCPU-minutes.", "Of these, the runs added for a study of the band edges with spin–orbit coupling (methods run: r²SCAN+SOC) used 7.5 vCPU-minutes.", "A calculation may also rest on runs that weren't added for it."]}}